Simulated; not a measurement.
{"formula": "TiIrSb", "space_group": "F-43m", "property": "Seebeck coefficient against doping and temperature", "of": {"carriers": "electrons"}, "method": {"name": "Boltzmann equation at a constant relaxation time, on HSE06's bands with spin–orbit coupling", "program": "The DFT code and BoltzTraP2 26.3.1", "known_error": "In our tests on 16 doped crystals with gaps under 1 eV in r²SCAN, it missed 66 measured coefficients by 20 μV/K in the median, and nine in ten by under 70. Our tests had bands that were fitted to HSE06's levels at fewer k-points."}, "notes": ["In an intermetallic compound of a transition metal, HSE06 can make the gap far too wide.", "Each mass is that of one parabolic band with as many electrons and the same conductivity or Seebeck coefficient.", "While one sign of carrier conducts, the coefficient depends on how the relaxation time changes with energy, and not on its length. The second set of values has scattering in proportion to the density of states, which in doped crystals missed measurements by more, nearly always falling short, and sometimes had the wrong sign.", "Doping only moves the Fermi level in the static crystal's bands, which is crude at 10²¹ per cm³. Phonon drag and polarons are left out, and whether the crystal can be so doped or so heated isn't calculated.", "The remaining notes are on the crystal's structure and ground state.", "With spin–orbit coupling a gap in r²SCAN is usually too narrow, so it needn't be nearer the real one than the gap without."], "caution": "Some of these results are doubtful; see the notes after them.", "structure": {"cell": {"a": 6.137}, "sites": [["Ti", "4a", 0, 0, 0], ["Ir", "4c", 0.25, 0.25, 0.25], ["Sb", "4b", 0.5, 0.5, 0.5]], "relaxed_in": "r²SCAN", "starting_structure": "a calculated one from the Alexandria database"}, "values": {"net_doping_per_cm3": [1e+18, 1e+19, 1e+20, 1e+21], "seebeck_coefficient_microvolt_per_K": {"300 K": [-634, -437, -254, -106], "600 K": [-749, -551, -355, -173], "900 K": [-806, -609, -411, -221]}, "seebeck_coefficient_with_scattering_by_density_of_states_microvolt_per_K": {"300 K": [-513, -317, -141, -50], "600 K": [-648, -450, -258, -97], "900 K": [-718, -523, -326, -145]}, "conductivity_over_relaxation_time_1e18_per_ohm_m_s": {"300 K": [0.034, 0.34, 3.3, 28], "600 K": [0.026, 0.26, 2.6, 23], "900 K": [0.02, 0.2, 2.0, 18]}, "undoped_seebeck_coefficient_microvolt_per_K": {"900 K": 81}, "undoped_seebeck_coefficient_with_scattering_by_density_of_states_microvolt_per_K": {"900 K": 457}, "undoped_conductivity_over_relaxation_time_1e18_per_ohm_m_s": {"900 K": 0.00094}, "undoped_carriers_of_each_sign_per_cm3": {"900 K": 2.1e+16}, "fermi_level_above_the_conduction_band_bottom_eV": {"300 K": [-0.11, -0.05, 0.01, 0.11], "600 K": [-0.31, -0.19, -0.07, 0.07], "900 K": [-0.53, -0.35, -0.17, 0.02]}, "conductivity_mass_in_electron_masses": {"300 K": [0.82, 0.83, 0.86, 1.0], "600 K": [1.1, 1.1, 1.1, 1.2], "900 K": [1.4, 1.4, 1.4, 1.5]}, "seebeck_mass_in_electron_masses": {"300 K": [3.0, 3.0, 3.3, 3.9], "600 K": [3.6, 3.6, 3.7, 3.8], "900 K": [3.8, 3.8, 3.8, 3.8]}, "highest_power_factor_over_relaxation_time_1e10_W_per_m_K2_s": {"300 K": 32, "600 K": 68, "900 K": 89}, "doping_at_that_power_factor_per_cm3": {"300 K": 7e+20, "600 K": 1e+21, "900 K": 1e+21}, "seebeck_coefficient_at_that_power_factor_microvolt_per_K": {"300 K": -130, "600 K": -173, "900 K": -221}, "gap_of_these_bands_eV": 1.59}, "ground_state": {"method": "r²SCAN", "program": "dft", "energy_above_hull_meV_per_atom": 0, "magnetic_order": "none"}, "notes_on_the_results": {"notes": ["HSE06's levels were calculated at every k-point. A rough fit to them, from r²SCAN's bands, served only to choose the first of those k-points.", "The bands have a gap of 1.59 eV, against a gap of 0.94 eV in r²SCAN with spin–orbit coupling.", "Within 0.3 eV of their bottom, the conduction bands have minima at X (3 valleys), at a point near k = (0.63, 0.62, 0) (12 valleys, in one spin–orbit branch, 0.04 eV higher) and at a point near k = (0.62, 0.62, 0) (12 valleys, in one spin–orbit branch, 0.25 eV higher). Here k is in the reciprocal axes of the conventional cell. Valleys with a barrier of under 15 meV between them count as one. Where the coupling parts the spins, a valley that is named for a point may lie beside it. Where two bands cross, the interpolation can make the crossing look like a valley.", "The sums count the calculated bands' states within 1.2 eV of the band edges, with BoltzTraP2's limit on the Fermi function's argument (fd._FD_XMAX) set to 60. For the second set, our script finds the mean squared velocity at each energy in bins of 0.005 meV, on up to eight randomly shifted k-meshes.", "BoltzTraP2 interpolated the bands from 156 k-points that symmetry leaves distinct, and misses further points near the edges by about 1 meV. As a check, the sums were repeated with those further points in the interpolation, with other random shifts. That changes the given tables of Seebeck coefficients and conductivities by 1% or less, with a coefficient's size taken as at least 86 μV/K and at most 500.", "The undoped values hang on the gap, and the coefficient above all on the assumption that electrons and holes have the same relaxation time. At 900 K they hold only for a perfect crystal, since a real one's defects can outnumber so few carriers. At 300 and 600 K so few carriers cross the gap that they aren't given.", "The highest power factor is sought among the dopings of 10¹⁷ to 10²¹ per cm³ that give the coefficient the carriers' own sign, and leave the Fermi level within 0.5 eV of the gap. At 600 and 900 K it is still rising at one of those limits.", "The remaining notes are on the crystal's structure and ground state.", "Without spin–orbit coupling, a narrow gap in r²SCAN of a compound of Sb, Te, Hg or Tl can be too wide as well as too narrow."]}, "run_times": {"this_property": ["r²SCAN+SOC single point with band energies, 6 runs (3 atoms, 6×6×6 k-mesh): from 10 s (bands at 14 k-points) to 31 s (bands at 119 k-points) on 4 vCPUs (Intel Xeon), summing to 94 s.", "Gaussian-process model of a hybrid's correction to the bands, 4 runs: 1 to 3 s each on 4 vCPUs (AMD EPYC), summing to 8 s.", "HSE06+SOC single point with band energies, 3 runs (3 atoms, 5×5×5 k-mesh, light settings): from 47 s (bands at 28 k-points) to 58 s (bands at 20 k-points) on 16 vCPUs (Intel Xeon), summing to 2.5 min.", "HSE06+SOC single point with band energies, 2 runs (3 atoms, 5×5×5 k-mesh, light settings): 66 s (bands at 3 k-points) and 3.1 min (bands at 207 k-points) on 16 vCPUs (Intel Xeon).", "BoltzTraP2, band interpolation and Boltzmann transport, 2 runs (3 atoms, 14 bands): 34 s (196 irreducible k-points) and 36 s (156 irreducible k-points) on 4 vCPUs (AMD EPYC).", "BoltzTraP2, band interpolation and search for valleys (3 atoms, 14 bands, 156 irreducible k-points): 10 s on 4 vCPUs (AMD EPYC).", "Together these used 2.0 vCPU-hours."]}}